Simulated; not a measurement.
{"formula": "Mg3CdTe4", "space_group": "P-43m", "property": "a dopant's or impurity's charge states, levels and formation energy", "of": {"defect": "interstitial Zn"}, "series": ["Guests between the atoms in Mg3CdTe4 (P-43m)", "Zn between the atoms in different crystals"], "results": {"r²SCAN+rVV10": {"method": {"name": "r²SCAN+rVV10 supercell at one k-point, searched from several starting structures in PBEsol, corrected for its size, and set against HSE06's band edges, with the energies of the states that are stable or nearly so from a larger supercell of 96 atoms", "program": "VASP 6.6.1 for the supercells and the alignment of the band edges, and our DFT code for the host's permittivities, gap in HSE06 and competing phases, with our own scripts for the search, the relaxations and the size correction", "known_error": "As it's run here, against 10 measured levels of interstitials (all in Si or Ge), this method was 0.08 eV off on average, or 7% of the gap (18% at worst), where guessing mid-gap is 27% off. Any that it didn't find in the gap (2) count as at its edge. That passed our mark. The tests of the method as it's run here weren't blind: the calculation, and our rules for which values count, were refined after results on those cases had been seen, though nothing was fitted to them. Formation energies were checked only for 8 interstitial 3d metals in Si, and were 0.43 eV (16%) from measured ones on average, and mostly too low.", "formation_energies": "They are VASP's, all lowered by 0.05 eV, which is our DFT code's difference from it on single points at a charge of +2, each with its own elements. That is because VASP's PAW files here are lighter."}, "values": {"host_band_gap_in_HSE06_eV": 2.75, "stable_charges": [2, 0], "further_charges_may_be_stable": true, "transition_levels": [{"charges": "+2/0", "above_valence_band_eV": 1.63, "below_conduction_band_eV": 1.13}], "formation_energy_with_fermi_level_at_valence_band_top_eV": {"+2": -1.4, "+1": 0.28, "0": 1.85, "-1": 5.12}, "formation_energy_with_fermi_level_in_mid_gap_eV": 1.35, "growth_for_these_energies": {"favours_the_defect": "most", "chemical_potentials_from_elements_at_0_K_eV": {"Zn": -0.04}, "in_equilibrium_with": ["elemental Cd", "solid CdTe from the Materials Project", "solid ZnTe from the Materials Project"]}, "capture_of_a_carrier": {"charge_before": 0, "captures": "hole", "zero_phonon_line_eV": 1.57, "relaxation_energy_eV": 0.5, "mean_phonon_energy_meV": null, "huang_rhys_factor": null, "classical_barrier_to_nonradiative_capture_eV": null, "emission_peak_if_radiative_eV": 1.07, "emission_width_at_300_K_eV": null}}, "bader_charges": {"method": "Bader's partition of r²SCAN+rVV10's density in our DFT code, on VASP's structures and spins, in units of e. They are usually much smaller than formal charges.", "by_the_cell's_charge": {"+2": {"guest": 0.56, "nearest_neighbours": [{"element": "Te", "count": 4, "mean_charge": -1.27, "in_the_perfect_crystal": -1.36}]}, "0": {"guest": -0.26, "nearest_neighbours": [{"element": "Mg", "count": 3, "mean_charge": 1.61, "in_the_perfect_crystal": 1.6}, {"element": "Cd", "count": 1, "mean_charge": 0.6, "in_the_perfect_crystal": 0.62}, {"element": "Te", "count": 6, "mean_charge": -1.32, "in_the_perfect_crystal": -1.36}]}}}, "second_code": {"method": "Our DFT code repeated the stable states in r²SCAN+rVV10 as single points on VASP's structures and spins, with its own PAW files and its own energies of the elements. It then searched each for a lower electronic state, with the spin free and the atoms held. The structures, the band edges, any change in a larger supercell and any hydrogen-like estimate are taken from the first calculation, so those aren't checked.", "levels_above_valence_band": {"(+2/0)": {"VASP_eV": 1.63, "dft_eV": 1.65, "difference_as_percent_of_the_gap": 0.8}}, "formation_energy_from_the_elements_in_mid_gap": {"VASP_eV": 1.36, "dft_eV": 1.31, "difference_as_percent": -3.7}, "search_by_charge": {"+2": "It found no state more than 0.05 eV lower.", "0": "It found no state more than 0.05 eV lower."}}, "g0w0": {"method": "Our DFT code ran G₀W₀ from r²SCAN, without spin–orbit coupling, on the host's own cell, with a k-mesh of 3×3×3, and on the defect's closed shells, with the supercell's 48 sites and one k-point. A closed shell's quasiparticle gives the level with the atoms held, and our own code corrects that for the cell's size, taking its charge as a point. VASP's energy of the relaxation that follows is added where an electron leaves, and subtracted where one arrives. A level that takes several electrons at once is the mean of its steps. These levels weren't converged in the cell's size or checked against measurements, and a d or f level can depend strongly on the functional from which G₀W₀ starts.", "host's_gap_eV": 3.29, "levels": {"(+2/0)": {"r²SCAN+rVV10's_level_as_percent_of_HSE06's_gap": 59, "G₀W₀'s_level_above_its_valence_band_eV": 1.94, "as_percent_of_its_gap": 59, "steps": [{"from_charge": 2, "to_charge": 1, "G₀W₀'s_level_with_the_atoms_held_eV": 2.38, "r²SCAN+rVV10's_relaxation_energy_eV": 0.28, "change_in_a_larger_supercell_eV": -0.04}, {"from_charge": 0, "to_charge": 1, "G₀W₀'s_level_with_the_atoms_held_eV": 1.33, "r²SCAN+rVV10's_relaxation_energy_eV": 0.5, "change_in_a_larger_supercell_eV": -0.01}]}}}}, "HSE06": {"method": {"name": "HSE06 supercell at one k-point, with the atoms relaxed from where r²SCAN+rVV10 left them after a search in PBEsol, and corrected for its size, with r²SCAN+rVV10's changes of energy in a larger supercell of 96 atoms", "program": "Our DFT code, after the semilocal runs in VASP 6.6.1, with our own scripts for the search, the relaxations and the size correction", "known_error": "As it's run here, against 9 measured levels of interstitials (all in Si or Ge), this method was 0.13 eV off on average, or 12% of the gap (28% at worst), where guessing mid-gap is 26% off. Any that it didn't find in the gap (2) count as at its edge. That missed our pass mark, since it lacked over a fifth of the levels. It gave no value for 1 more. The tests of the method as it's run here weren't blind: the calculation, and our rules for which values count, were refined after results on those cases had been seen, though nothing was fitted to them."}, "values": {"host_band_gap_eV": 2.75, "stable_charges": [2, 0], "further_charges_may_be_stable": true, "transition_levels": [{"charges": "+2/0", "above_valence_band_eV": 1.67, "below_conduction_band_eV": 1.08}]}}, "DD-RSH-CAM": {"method": {"name": "DD-RSH-CAM supercell at one k-point, with the atoms relaxed from where r²SCAN+rVV10 left them after a search in PBEsol, and corrected for its size, with r²SCAN+rVV10's changes of energy in a larger supercell of 96 atoms", "program": "Our DFT code, after the semilocal runs in VASP 6.6.1, with our own scripts for the search, the relaxations and the size correction", "known_error": "As it's run here, against 9 measured levels of interstitials (all in Si or Ge), this method was 0.23 eV off on average, or 20% of the gap (54% at worst), and mostly too high, where guessing mid-gap is 26% off. Any that it didn't find in the gap (2) count as at its edge. That missed our pass mark, since it lacked over a fifth of the levels. It gave no value for 1 more. The tests of the method as it's run here weren't blind: the calculation, and our rules for which values count, were refined after results on those cases had been seen, though nothing was fitted to them."}, "values": {"host_band_gap_eV": 3.36, "stable_charges": [2, 0], "further_charges_may_be_stable": true, "transition_levels": [{"charges": "+2/0", "above_valence_band_eV": 2.09, "below_conduction_band_eV": 1.26}]}}}, "agreement": "The functionals r²SCAN+rVV10, HSE06 and DD-RSH-CAM agree that this defect can turn positive (a donor level), and that it is stable at a charge of +2 and 0. A level counts here however deep it is, and needn't dope the crystal. Further charges may be stable in each. The one level that can be compared is (+2/0): r²SCAN+rVV10, HSE06 and DD-RSH-CAM put it 59%, 61% and 62% of the way up their gaps, and differ by 3% of the gap. These results aren't independent: the hybrids start from r²SCAN+rVV10's structures and spins, or from each other's, and try no other charge, and r²SCAN+rVV10 takes HSE06's band edges.", "formation_energy_from_the_elements_in_mid_gap": {"about": "The guest comes from its element at 0 K, and any atom that it replaces returns to its own, so no compound limits their chemical potentials. The Fermi level is in the middle of HSE06's gap, and each method has its own lowest charge there. The elements have r²SCAN's structures and magnetic orders in each method, but for weak moments and moves worth under 0.05 eV, and any change that r²SCAN found in a larger supercell is added in each. Unless it's noted otherwise, the r²SCAN and rev-vdW-DF2 values are VASP's, shifted by our DFT code's difference from it on single points in r²SCAN. The HSE06 value comes from the same code and supercells as its levels, with no dispersion forces. The rev-vdW-DF2 value comes from single points in VASP on r²SCAN's structures and spins, at each charge within 0.5 eV of the lowest in r²SCAN. HSE06's and rev-vdW-DF2's formation energies haven't been checked against measurements.", "r²SCAN+rVV10": {"program": "VASP, shifted towards our DFT code", "charge": 2, "energy_eV": 1.31}, "HSE06": {"program": "our DFT code", "charge": 2, "energy_eV": 1.23, "by_charge_with_fermi_level_at_valence_band_top_eV": {"+2": -1.52, "0": 1.82}}, "rev-vdW-DF2": {"program": "VASP, shifted towards our DFT code", "charge": 2, "energy_eV": 1.31}, "agreement": {"on_the_sign": "they agree", "spread_eV": 0.08, "spread_as_percent_of_the_mean_size": 6}}, "explaining_quantities": {"about": "These are for the first supercell, and the charges that came out stable, except those whose energy is only an estimate. Each functional relaxes from the last one's structure, and stops once it's predicted to gain under 8 meV more (16 in r²SCAN, after its first step), so distances may be a few hundredths of an Å off its own minimum, or still the last one's. One k-point can split bonds that should be equal, by as much as 6% for a soft centre in a narrow gap, and so a splitting of that size doesn't show a real distortion. A guest's move off its site may be false too. Orbitals are Kohn–Sham ones at the supercell's one k-point, which misses the band edges, and count from that functional's own valence-band top with no correction for the cell's charge, so they aren't transition levels. The nearest atoms needn't all be bonded.", "host_band_edges_on_r²SCAN+rVV10's_structure_with_the_mean_potentials_aligned": {"r²SCAN+rVV10": {"valence_band_top_eV": 0.0, "conduction_band_bottom_eV": 2.4}, "HSE06": {"valence_band_top_eV": -0.29, "conduction_band_bottom_eV": 2.46}}, "host_static_permittivity_in_r²SCAN_principal_values": [7.9, 7.9, 7.9], "r²SCAN+rVV10": {"moments_and_shares": "within VASP's atomic spheres", "by_charge": {"+2": {"no_atom_moved_in_this_functional": true, "nearest_atoms_Å": {"Te": [2.7, 2.7, 2.71, 2.72], "Mg": [3.31, 3.34, 3.34, 3.34, 3.36, 3.36]}, "largest_move_of_a_host_atom_Å": 0.25, "the_cell's_moment_μB": 0, "highest_filled_orbital": {"eV": -0.35, "percent_on_the_guest": 0}, "lowest_empty_orbital": {"eV": 2.05, "percent_on_the_guest": 30}}, "0": {"no_atom_moved_in_this_functional": true, "nearest_atoms_Å": {"Mg": [2.8, 2.8, 2.8], "Cd": [2.89], "Te": [3.2, 3.23, 3.23, 3.34, 3.37, 3.39]}, "largest_move_of_a_host_atom_Å": 0.19, "the_cell's_moment_μB": 0, "highest_filled_orbital": {"eV": 1.16, "percent_on_the_guest": 44}, "lowest_empty_orbital": {"eV": 3.02, "percent_on_the_guest": 4}}}}, "HSE06": {"moments_and_shares": "Hirshfeld's and Voronoi's, in our DFT code", "by_charge": {"+2": {"nearest_atoms_Å": {"Te": [2.7, 2.7, 2.72, 2.72], "Mg": [3.33, 3.35, 3.35, 3.35, 3.36, 3.37]}, "largest_move_of_a_host_atom_Å": 0.25, "the_cell's_moment_μB": 0, "highest_filled_orbital": {"eV": -0.37, "percent_on_the_guest": 0}, "lowest_empty_orbital": {"eV": 2.52, "percent_on_the_guest": 21}}, "0": {"nearest_atoms_Å": {"Mg": [2.81, 2.81, 2.81], "Cd": [2.9], "Te": [3.21, 3.23, 3.24, 3.36, 3.38, 3.39]}, "largest_move_of_a_host_atom_Å": 0.21, "the_cell's_moment_μB": 0, "highest_filled_orbital": {"eV": 1.3, "percent_on_the_guest": 34}, "lowest_empty_orbital": {"eV": 3.47, "percent_on_the_guest": 5}}}}, "DD-RSH-CAM": {"moments_and_shares": "Hirshfeld's and Voronoi's, in our DFT code", "by_charge": {"+2": {"nearest_atoms_Å": {"Te": [2.71, 2.71, 2.72, 2.73], "Mg": [3.33, 3.35, 3.36, 3.36, 3.37, 3.37]}, "largest_move_of_a_host_atom_Å": 0.25, "the_cell's_moment_μB": 0, "highest_filled_orbital": {"eV": -0.38, "percent_on_the_guest": 0}, "lowest_empty_orbital": {"eV": 3.15, "percent_on_the_guest": 22}}, "0": {"nearest_atoms_Å": {"Mg": [2.82, 2.82, 2.82], "Cd": [2.92], "Te": [3.21, 3.24, 3.24, 3.36, 3.37, 3.39]}, "largest_move_of_a_host_atom_Å": 0.22, "the_cell's_moment_μB": 0, "highest_filled_orbital": {"eV": 1.53, "percent_on_the_guest": 36}, "lowest_empty_orbital": {"eV": 4.1, "percent_on_the_guest": 5}}}}}, "structure": {"host": {"relaxed_in": "r²SCAN+rVV10", "relaxed_by": "our DFT code", "cell": {"a": 6.458}, "sites": [["Mg", "3c", 0, 0.5, 0.5], ["Cd", "1a", 0, 0, 0], ["Te", "4e", 0.2529, 0.2529, 0.2529]], "starting_structure": "an ordered model of a disordered alloy, made by putting other elements into a structure from the Materials Project or the Crystallography Open Database and relaxing it with the learned potential PET-OMat"}, "defect_in_r²SCAN+rVV10": {"supercell_vectors_Å": [[6.458, -6.458, 6.458], [6.458, -6.458, -6.458], [6.458, 12.917, 0.0]], "the_16_nearest_atoms_from_the_guest_by_charge_Å": {"+2": [["Te", -1.55, -1.56, -1.55], ["Te", 1.57, 1.56, -1.54], ["Te", 1.57, -1.56, 1.57], ["Te", -1.58, 1.56, 1.57], ["Mg", 0.01, 0.01, -3.31], ["Mg", 0.01, -3.34, 0.01], ["Mg", -0.01, 0.0, 3.34], ["Mg", -0.01, 3.34, 0.01], ["Mg", -3.36, -0.02, 0.02], ["Mg", 3.36, 0.01, 0.02], ["Te", 1.61, 4.86, 1.63], ["Te", -1.61, -1.62, 4.87], ["Te", 1.61, 1.61, 4.87], ["Te", 1.61, -1.61, -4.88], ["Te", -1.59, -4.88, 1.63], ["Te", -1.59, 1.61, -4.89]], "0": [["Mg", -1.66, -1.51, 1.67], ["Mg", 1.5, 1.68, 1.66], ["Mg", -1.65, 1.68, -1.52], ["Cd", 1.69, -1.64, -1.67], ["Te", -0.03, -3.2, 0.06], ["Te", -0.04, 0.07, -3.23], ["Te", 3.23, 0.08, 0.06], ["Te", -3.34, 0.06, 0.04], ["Te", -0.05, 0.05, 3.37], ["Te", -0.05, 3.38, 0.05], ["Mg", -1.67, -4.76, -1.56], ["Mg", 1.57, -4.79, 1.69], ["Mg", 4.8, -1.55, 1.68], ["Mg", -1.67, -1.55, -4.81], ["Mg", 4.81, 1.7, -1.56], ["Mg", 1.57, 1.7, -4.81]]}}}, "notes": {"on all the methods": ["Charges from +2 to −2 were calculated, in a supercell of 48 atoms whose images lie 11.2 Å apart. There, at one mean-value k-point, away from Γ, VASP relaxed 104 defect structures with PBEsol, and then, with r²SCAN+rVV10, the best at each charge that the defect held. A relaxation stops, often at its first step in the second functional, once it is predicted to gain under 4 meV more in the first or 8 meV in the second (16 after its first step), and that gain is counted. One that runs out of steps may have up to 50 meV left. The size correction (after Kumagai and Oba) uses a static permittivity of 7.9. Of the structures in PBEsol, 72 began from random places, at charges of +2, +1 and 0. An earlier best structure at each such charge was also relaxed further in PBEsol, towards a tolerance of 0.2 meV. Where PBEsol left other forms near the best there, the lowest few were relaxed in r²SCAN+rVV10 too. Last, six in PBEsol began from the best structure of a nearby charge. That stage found no clearly lower state that is counted.", "Only its likeliest places and some random ones were calculated, so a lower one may have been missed.", "A guest that takes a host atom's site, and leaves that atom between the others, can count as this defect too, but the search often misses such forms. The values aren't compared with those of the two as separate defects, which may cost less.", "Only the nearest neighbours are listed, so longer bonds may be left out.", "Every value leaves out spin–orbit coupling, which in r²SCAN+rVV10 narrows the host's gap by 0.26 eV (11%).", "The host was relaxed with its symmetry kept. On a coarser k-mesh that both codes took, VASP's gap with the supercell's PAW files differs from our DFT code's in HSE06 by −0.081 eV (−3.0%), and in DD-RSH-CAM by −0.085 eV (−2.5%). The conduction-band bottom is set by our DFT code's gap, so depths below it from VASP's cells would change by as much against VASP's own.", "DD-RSH-CAM's share of exact exchange comes from the electronic permittivity in r²SCAN, and wasn't made self-consistent. Fitted to the screening in the random-phase approximation on r²SCAN's bands, its inverse range is 1.11 Å⁻¹.", "The search can still miss a lower structure. In 91 settled defects of a random sample, twelve further random starting structures at each charge that they held lowered the least energy at some Fermi level by over 0.1 eV in 11, in r²SCAN's first supercell. The median of those falls was 0.4 eV (17% of the gap), and the largest 1.9 eV. Counting unstable charges too, 27 of 424 states fell by over 0.1 eV. This record's search had one more round than was tested there, and how often that still misses a structure wasn't measured.", "To scale any error here, 0.1 eV is 3.6% of this crystal's gap in HSE06. The tests and other runs of ours that the methods' notes cite mostly used earlier builds of the programs."], "on r²SCAN+rVV10": ["Aligned by the mean electrostatic potential, HSE06's valence-band top lies 0.29 eV below r²SCAN+rVV10's, and its conduction-band bottom 0.06 eV above r²SCAN+rVV10's, whose gap is 2.40 eV with the supercell's settings. Unless it is said below, a deep level stays put while those edges move, so its depth changes by that edge's shift.", "With r²SCAN+rVV10, VASP also relaxed the states that are stable or nearly so in a larger supercell, of 96 atoms whose images lie 15.8 Å apart, and corrected them likewise. That changed their energies by 0.00 eV at +2, −0.04 eV at +1 and −0.05 eV at 0. The results include those changes, while the structures and the relaxation that follows a capture are the first cell's. Any other charge takes the change of the nearest one that was repeated. Counting from the valence-band top, the first cell alone gave (+2/0) at 1.65 eV.", "The level (+2/0) takes more than one electron at once, but there the charge +1 lies 0.06 eV higher, so near that a negative U isn't shown.", "At a charge of +2, it has 4 Te at 2.70 Å. At a charge of 0, it has 3 Mg at 2.80 Å, 1 Cd at 2.89 Å and 6 Te at 3.20 to 3.39 Å.", "These energies put the crystal 1 meV per atom above its competing phases of other formulas, which is within the functional's error, so it is taken as level with them, which narrows the chemical potentials' range or fixes them. From its element at 0 K, whatever else that would form, it costs 0.04 eV less.", "At a charge of 0 the defect can capture a hole from the valence-band top, which frees 1.57 eV. The atoms then rearrange, by 23.6 amu^½ Å in mass-weighted distance, and give 0.50 eV to phonons, so the emission peaks at 1.07 eV. Of that relaxation, 0.07 eV is the correction for the cell's size, mostly for the ions' polarisation beyond it. The motion and its forces are only those within the cell. An atom moves by 1.5 Å or more, even to the nearest copy of the final structure. Any error in HSE06's gap passes into these energies. So this capture's relaxation probably includes a step from one well to another, which one pair of parabolas doesn't describe, and no phonon energy, Huang–Rhys factor, barrier or width is given. This capture is at the level (+1/0), 1.57 eV above the valence-band top and 1.19 eV below the conduction-band bottom. That isn't among the levels above, since the state at a charge of +1 misses being stable by 0.06 eV where it comes nearest. In that state, with one unpaired electron and 37% of the atoms' spin on one Zn, it has 4 Te at 2.80 Å and 6 Mg at 3.28 to 3.32 Å. In our tests of an earlier version of this method in GaN, emission peaks were 0.15 to 0.9 eV too low, or 4 to 26% of its gap.", "With the Fermi level at the valence-band top, the formation energy is 8.44 eV at a charge of −2. By these runs that charge is never stable, and in a larger cell the defect may not keep it.", "With the Fermi level less than 0.70 eV above the valence-band top its energy is below zero, so it would form until it had pushed the Fermi level back.", "HSE06 often makes so wide a gap too narrow, by a few tenths of an eV or, in the widest, by over 2 eV, so levels may lie further from one edge or both than is given, and one just inside the true gap may be missed. The edges' error also passes into the formation energies of charged states, and of those with a shallow or localised carrier.", "The chemical potentials rest on energies at 0 K in r²SCAN+rVV10, by our DFT code, of the elements, the host and any competing phases, each relaxed within its symmetry and searched for lower magnetic states in small cells. Those phases were picked from lists of known and predicted crystals by earlier calculations and learned potentials' estimates, so one may have been missed. Unmeasured cells that seem to be only the host with a little of the guest weren't counted."], "on HSE06": ["Our DFT code then relaxed the perfect cell and six of the defect's structures in HSE06, on the same lattice but without dispersion forces. The perfect cell's atoms hardly moved. The valence-band top and the gap of 2.75 eV are HSE06's by our DFT code for the crystal's own cell, whose atoms were relaxed likewise, but on a k-mesh and with its symmetry kept. That hardly changed the gap.", "At each structure's end our DFT code searched for a lower electronic state, with the net spin free. The atoms were held in that search, so it can miss a state that is lower only once they have moved. For the states that count it found none more than 0.03 eV lower.", "With r²SCAN+rVV10, VASP also relaxed the states that are stable or nearly so in a larger supercell, of 96 atoms whose images lie 15.8 Å apart, and corrected them likewise. That changed their energies by 0.00 eV at +2, −0.04 eV at +1 and −0.05 eV at 0. HSE06 wasn't run in that cell, and its energies at those charges are given the same changes. Any other charge takes the change of the nearest one that was repeated.", "As the Fermi level rises through the gap, the defect's charge goes from +2 to 0. (+2/0) lies 1.67 eV above the valence-band top and 1.08 eV below the conduction-band bottom. It takes more than one electron at once, but there the charge +1 lies 0.07 eV higher, so near that a negative U isn't shown. No negative state was found to be stable in the gap.", "Counting from the valence-band top, the study from r²SCAN+rVV10's energies, in the same gap, has (+2/0) at 1.63 eV.", "At a charge of +2, it has 4 Te at 2.71 Å. At a charge of 0, it has 3 Mg at 2.81 Å, 1 Cd at 2.90 Å and 6 Te at 3.21 to 3.39 Å.", "The defect's own relaxation in HSE06 gained 0.01 eV at +2, 0.01 eV at +1, 0.01 eV at 0, 0.02 eV at −1 and 0.01 eV at −2.", "The following capture's numbers are only for information, and aren't settled, since one of its two states isn't counted as stable. At a charge of 0 the defect can capture a hole from the valence-band top, which frees 1.60 eV. The atoms then rearrange, by 23.7 amu^½ Å in mass-weighted distance, and give 0.54 eV to phonons, so the emission peaks at 1.06 eV. Of that relaxation, 0.08 eV is the correction for the cell's size, mostly for the ions' polarisation beyond it. The motion and its forces are only those within the cell. An atom moves by 1.5 Å or more, even to the nearest copy of the final structure. Any error in HSE06's gap passes into these energies. So this capture's relaxation probably includes a step from one well to another, which one pair of parabolas doesn't describe, and no phonon energy, Huang–Rhys factor, barrier or width is given. This capture is at the level (+1/0), 1.60 eV above the valence-band top and 1.16 eV below the conduction-band bottom. That isn't among the levels above, since the state at a charge of +1 misses being stable by 0.07 eV where it comes nearest. In that state, with one unpaired electron, it has 4 Te at 2.82 Å and 6 Mg at 3.29 to 3.32 Å.", "HSE06 often makes so wide a gap too narrow, by a few tenths of an eV or, in the widest, by over 2 eV, so levels may lie further from one edge or both than is given, and one just inside the true gap may be missed."], "on DD-RSH-CAM": ["Our DFT code then relaxed the perfect cell and six of the defect's structures in DD-RSH-CAM, on the same lattice but without dispersion forces. The perfect cell's atoms moved by up to 0.01 Å, which gained 0.00 eV, and the defect's structures were given the same moves beforehand. The valence-band top and the gap of 3.36 eV are DD-RSH-CAM's by our DFT code for the crystal's own cell, whose atoms were relaxed likewise, but on a k-mesh and with its symmetry kept. That narrowed the gap by 0.01 eV. DD-RSH-CAM's share of exact exchange falls from 100% at short range to 18% at long range, which is the inverse of the crystal's electronic permittivity, and is half way between at 0.4 Å.", "At each structure's end our DFT code searched for a lower electronic state, with the net spin free. The atoms were held in that search, so it can miss a state that is lower only once they have moved. For the states that count it found none more than 0.03 eV lower.", "With r²SCAN+rVV10, VASP also relaxed the states that are stable or nearly so in a larger supercell, of 96 atoms whose images lie 15.8 Å apart, and corrected them likewise. That changed their energies by 0.00 eV at +2, −0.04 eV at +1 and −0.05 eV at 0. DD-RSH-CAM wasn't run in that cell, and its energies at those charges are given the same changes. Any other charge takes the change of the nearest one that was repeated.", "As the Fermi level rises through the gap, the defect's charge goes from +2 to 0. (+2/0) lies 2.09 eV above the valence-band top and 1.26 eV below the conduction-band bottom. It takes more than one electron at once, but there the charge +1 lies 0.08 eV higher, so near that a negative U isn't shown. No negative state was found to be stable in the gap (though the crossing (0/−1) lies only 0.35 eV inside the conduction band).", "Counting from the valence-band top, the study from r²SCAN+rVV10's energies, in HSE06's gap of 2.8 eV, has (+2/0) at 1.63 eV. That puts (+2/0) 1.13 eV below HSE06's conduction-band bottom.", "At a charge of +2, it has 4 Te at 2.72 Å. At a charge of 0, it has 3 Mg at 2.82 Å, 1 Cd at 2.92 Å and 6 Te at 3.21 to 3.39 Å.", "At a charge of −2 it can rearrange, but the best such structure that was found misses being stable by 0.66 eV where it comes nearest: it has 1 Cd at 2.54 Å, 3 Mg at 2.85 to 2.96 Å and 1 Te at 3.07 Å, and 2 Te atoms have moved 0.7 to 0.8 Å away from it.", "The defect's own relaxation in DD-RSH-CAM gained 0.01 eV at +2, 0.01 eV at +1, 0.01 eV at 0, 0.03 eV at −1 and 0.03 eV at −2.", "The following capture's numbers are only for information, and aren't settled, since one of its two states isn't counted as stable. At a charge of 0 the defect can capture a hole from the valence-band top, which frees 2.01 eV. The atoms then rearrange, by 23.7 amu^½ Å in mass-weighted distance, and give 0.50 eV to phonons, so the emission peaks at 1.51 eV. Of that relaxation, 0.08 eV is the correction for the cell's size, mostly for the ions' polarisation beyond it. The motion and its forces are only those within the cell. An atom moves by 1.5 Å or more, even to the nearest copy of the final structure. Any error in DD-RSH-CAM's gap passes into these energies. So this capture's relaxation probably includes a step from one well to another, which one pair of parabolas doesn't describe, and no phonon energy, Huang–Rhys factor, barrier or width is given. This capture is at the level (+1/0), 2.01 eV above the valence-band top and 1.34 eV below the conduction-band bottom. That isn't among the levels above, since the state at a charge of +1 misses being stable by 0.08 eV where it comes nearest. In that state, with one unpaired electron, it has 4 Te at 2.82 Å and 6 Mg at 3.29 to 3.32 Å."]}, "run_times": ["HSE06 single point, with a search for lower states, in our DFT code, 2 runs (48 to 49 atoms): 160 to 264 s each on 8 vCPUs (AMD EPYC).", "HSE06 relaxation, with a search for lower states, in our DFT code, 7 runs (48 to 49 atoms): 78 to 635 s each on 8 vCPUs (AMD EPYC, Intel Xeon).", "HSE06 band edges of the host in our DFT code (8 atoms): 6 s on 16 vCPUs (AMD EPYC).", "HSE06 relaxation of the host's own cell in our DFT code (8 atoms): 12 s on 8 vCPUs (Intel Xeon).", "HSE06 band edges of the host in our DFT code (8 atoms): 13 s on 8 vCPUs (Intel Xeon).", "DD-RSH-CAM single point, with a search for lower states, in our DFT code, 2 runs (48 to 49 atoms): 216 to 932 s each on 8 vCPUs (AMD EPYC, Intel Xeon).", "DD-RSH-CAM relaxation, with a search for lower states, in our DFT code, 7 runs (48 to 49 atoms): 153 to 2,378 s each on 8 vCPUs (AMD EPYC, Intel Xeon).", "DD-RSH-CAM band edges of the host in our DFT code (8 atoms): 9 s on 16 vCPUs (AMD EPYC).", "DD-RSH-CAM relaxation of the host's own cell in our DFT code (8 atoms): 51 s on 8 vCPUs (Intel Xeon).", "DD-RSH-CAM band edges of the host in our DFT code (8 atoms): 52 s on 8 vCPUs (Intel Xeon).", "HSE06 single point of a reference in our DFT code (2 atoms): 15 s on 8 vCPUs (AMD EPYC).", "r²SCAN+rVV10 single point, with a search for lower states, in our DFT code, 3 runs (48 to 49 atoms): 75 to 163 s each on 8 vCPUs (Intel Xeon).", "r²SCAN+rVV10 single point of a reference in our DFT code (2 atoms): 4 s on 8 vCPUs (AMD EPYC).", "G₀W₀ of the host in our DFT code (8 atoms): 9 s on 16 vCPUs (AMD EPYC).", "G₀W₀ of a doped supercell in our DFT code, 2 runs (49 atoms): 69 to 332 s each on 16 vCPUs (AMD EPYC)."]}